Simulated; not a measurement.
{"formula": "FeSe2", "space_group": "Pnnm", "property": "the elastic constants, and the bulk, shear and Young's moduli", "method": {"name": "small strains, starting from the crystal as relaxed in r²SCAN+rVV10", "program": "our DFT code", "run_in": "r²SCAN+rVV10", "as_run": ["Our DFT code strained the relaxed crystal, in r²SCAN+rVV10."], "in_general": "The cell is strained slightly along each independent direction, its atoms are relaxed, and the elastic constants are read from the stresses, in the ground state's own method and magnetic order. The moduli are Hill's means for a dense polycrystal at 0 K. They say how a perfect crystal gives at first, and nothing of when it yields or breaks. Our DFT code, VASP or ABINIT gives the forces and stresses, and our own scripts fit the constants to them. Outside our DFT code they also relax the atoms, and they correct VASP's stress for its cutoff."}, "notes": ["Our DFT code strained the relaxed crystal, in r²SCAN+rVV10."], "structure": {"cell": {"a": 4.766, "b": 5.739, "c": 3.568}, "sites": [["Fe", "2a", 0, 0, 0], ["Se", "4g", 0.2134, 0.3694, 0]], "relaxed_in": "r²SCAN+rVV10", "starting_structure": "a measured one from the Crystallography Open Database"}, "values": {"bulk_modulus_in_GPa": 130, "shear_modulus_in_GPa": 105, "Young's_modulus_in_GPa": 248}, "notes_on_the_results": {"notes": ["Elastic constants in GPa (atoms relaxed under strains of about 1%, x along a and y in the plane of a and b): C₁₁ = 254, C₁₂ = 44.9, C₁₃ = 86.6, C₂₂ = 322, C₂₃ = 40.2, C₃₃ = 254, C₄₄ = 80.2, C₅₅ = 114, C₆₆ = 122.", "A polycrystal, by Hill's mean: bulk modulus 130 GPa, shear modulus 105 GPa, Young's modulus 248 GPa, Poisson's ratio 0.18."]}, "run_times": {"this_calculation": ["Our DFT code, r²SCAN+rVV10 relaxation in a fixed cell for the elastic constants, 6 runs (6 atoms, 480 k-points, 3 steps): 14 to 38 s each on 16 vCPUs, summing to 2.5 min."]}}